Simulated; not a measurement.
{"formula": "Y5PtTe4", "space_group": "I4/mmm", "property": "Bader charges", "method": {"name": "r²SCAN+rVV10, with Bader's analysis of the density", "program": "our DFT code", "known_error": "In our tests on over 100 crystals, our DFT code's and VASP's mean charges of an element differed by 0.01 e in the median, and by about 0.3 e at most, in perchlorates, where our DFT code's match a calculation with all the electrons."}, "notes": ["Sites are numbered by element in the order of the structure's list, and are given only where an element's atoms differ by 0.05 e or more.", "A Bader charge is not an oxidation state: in a salt it's usually smaller, and in an alloy it also counts how the atoms share the space.", "Our own script averages the atoms' charges, and gives any maximum of the density on a bond between two like atoms of a non-metal or metalloid to those atoms.", "Electrons between the atoms, as in an electride, count as an atom's unless the density has a maximum there.", "The values leave out spin–orbit coupling."], "structure": {"cell": {"a": 4.252, "c": 30.949}, "sites": [["Y", "2a", 0, 0, 0], ["Y", "4e", 0, 0, 0.2096], ["Y", "4e", 0, 0, 0.4138], ["Pt", "2b", 0, 0, 0.5], ["Te", "4e", 0, 0, 0.1051], ["Te", "4e", 0, 0, 0.3092]], "relaxed_in": "r²SCAN+rVV10", "starting_structure": "a calculated one from the Alexandria database"}, "values": {"mean_charges_e": {"Y": 1.67, "Pt": -2.34, "Te": -1.5}, "charges_of_unlike_sites_e": {"Y1": 1.8, "Y2": 1.59, "Y3": 1.69, "Te1": -1.44, "Te2": -1.57}, "mean_basin_volumes_Å3": {"Y": 16.9, "Pt": 38.1, "Te": 39.4}}, "ground_state": {"method": "r²SCAN+rVV10", "program": "our DFT code", "energy_above_hull_meV_per_atom": 85, "magnetic_order": "none"}, "run_times": {"this_property": ["Our DFT code, r²SCAN+rVV10 single point with Bader charges (10 atoms, 324 k-points): 36 s on 4 vCPUs (AMD EPYC)."]}}